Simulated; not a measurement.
{"formula": "Y3Ag4Al4", "space_group": "Immm", "property": "Bader charges", "method": {"name": "r²SCAN, with Bader's analysis of the density", "program": "our DFT code", "known_error": "In our tests on over 100 crystals, our DFT code's and VASP's mean charges of an element differed by 0.01 e in the median, and by about 0.3 e at most, in perchlorates, where our DFT code's match a calculation with all the electrons."}, "notes": ["Sites are numbered by element in the order of the structure's list, and are given only where an element's atoms differ by 0.05 e or more.", "A Bader charge is not an oxidation state: in a salt it's usually smaller, and in an alloy it also counts how the atoms share the space.", "Our own script averages the atoms' charges, and gives any maximum of the density on a bond between two like atoms of a non-metal or metalloid to those atoms.", "Electrons between the atoms, as in an electride, count as an atom's unless the density has a maximum there."], "values": {"mean_charges_e": {"Y": 1.62, "Ag": -1.4, "Al": 0.19}, "charges_of_unlike_sites_e": {"Ag1": -1.03, "Ag2": -1.78, "Al1": -0.13, "Al2": 0.52}, "mean_basin_volumes_Å3": {"Y": 16.6, "Ag": 26.3, "Al": 18.2}}, "structure": {"cell": {"a": 3.576, "b": 4.576, "c": 27.833}, "sites": [["Y", "2a", 0, 0, 0], ["Y", "4j", 0.5, 0, 0.3564], ["Ag", "4i", 0, 0, 0.2604], ["Ag", "4j", 0.5, 0, 0.0942], ["Al", "4i", 0, 0, 0.4524], ["Al", "4j", 0.5, 0, 0.1884]], "relaxed_in": "r²SCAN", "starting_structure": "a calculated one from the Alexandria database"}, "ground_state": {"method": "r²SCAN", "program": "our DFT code", "energy_above_hull_meV_per_atom": 57, "magnetic_order": "none"}, "run_times": {"this_property": ["Our DFT code, r²SCAN single point with Bader charges (11 atoms, 392 k-points): 49 s on 4 vCPUs (AMD EPYC)."]}}